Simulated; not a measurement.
{"formula": "Pb(OH)I", "space_group": "Pnma", "property": "large polarons", "method": {"name": "r²SCAN, by Fröhlich's model and Feynman's solution of it, from the band masses, the Born charges and the vibrations at Γ", "program": "dft", "known_error": "In our tests on six simple semiconductors and halides, the electrons' coupling lay within 20% of the value that follows from measurements in five (listed by Devreese, arXiv:cond-mat/0004497) and was half of it in CuCl (whose measured phonon we took from memory), and holes, edges of d or f bands and compounds of Pb, Bi or Po weren't tested."}, "notes": ["Spin–orbit coupling is left out. Where an edge is made of the levels of Pb or I, other than s levels, it can change that carrier's mass severalfold, and the other values change with the mass.", "Masses are in electron masses, at the polar phonons' energy from each band edge, and α is the Fröhlich coupling. The model leaves out short-range forces, which can trap a carrier whatever its α.", "Here k is in the reciprocal vectors of the cell that is given.", "The remaining notes are on the crystal's structure and ground state.", "The gap in r²SCAN is typically 20 to 30% too narrow, by our tests.", "With spin–orbit coupling a gap in r²SCAN is usually too narrow, so it needn't be nearer the real one than the gap without."], "structure": {"cell": {"a": 7.915, "b": 4.233, "c": 10.557}, "sites": [["Pb", "4c", 0.1803, 0.25, 0.0794], ["O", "4c", 0.3858, 0.25, 0.4656], ["H", "4c", 0.3146, 0.25, 0.3911], ["I", "4c", 0.4483, 0.25, 0.8189]], "relaxed_in": "r²SCAN", "starting_structure": "a measured one from the Crystallography Open Database"}, "values": {"electron_frohlich_coupling": 3.25, "electron_polaron_binding_meV": 64, "electron_polaron_mass_m_e": 1.3, "hole_frohlich_coupling": null, "hole_polaron_binding_meV": null, "hole_polaron_mass_m_e": null, "mean_longitudinal_polar_phonon_meV": 19}, "ground_state": {"method": "r²SCAN", "program": "dft", "energy_above_hull_meV_per_atom": 0, "magnetic_order": "none"}, "notes_on_the_results": {"notes": ["ε∞ is 5.37 and ε₀ is 25.2, and 1/ε∞ − 1/ε₀, as a mean over directions, is 0.144. The longitudinal polar modes that screen most lie between 10 and 43 meV. One mean stands for them only roughly.", "Electrons, at a point near k = (0.33, 0, 0): the conductivity mass is 0.56, and α uses ⟨√m⟩² = 0.64. Summed over the polar modes, α is 3.25, and with a mean phonon of 19 meV the length √(ħ/2mω) is 17.8 Å. The polaron is bound by 64.0 meV, and its mass is 1.3. With the band's anisotropy, the coupling is taken to add to the polaron's mass as α = 3.83 would in a round band. By direction and band, the masses run from about 0.34 to 2.3 or more, so one mass stands for them only roughly.", "Holes, at Γ: the conductivity mass is 1.2, and α uses ⟨√m⟩² = 1.7. Summed over the polar modes, α is 5.22, and with a mean phonon of 19 meV the length √(ħ/2mω) is 11.1 Å. The polaron is bound by 105 meV, and its mass is 34. With the band's anisotropy, the coupling is taken to add to the polaron's mass as α = 7.90 would in a round band. By direction and band, the masses run from about 0.46 to 10 or more, so one mass stands for them only roughly. The polaron's mass is unsure, since at so strong a coupling it rises steeply with any error in α, and the carrier may trap itself. None of these numbers for the holes counts as a value, since in r²SCAN another valley at a point near k = (0, 0.26, 0), or a flat stretch of the band, lies within 0.05 eV of their edge, and the model leaves that out."]}, "run_times": {"this_property": ["r²SCAN DFPT Γ-point phonons, permittivity and Born charges with their ground state (16 atoms, 36 k-points, further k-points of its own for the field's response): 45 s on 16 vCPUs (AMD EPYC).", "r²SCAN DFPT Γ-point phonons with their ground state (16 atoms, 120 k-points): 45 s on 16 vCPUs (AMD EPYC).", "r²SCAN single point with band energies, 2 runs (16 atoms, 36 k-points): 9 s (bands at 56 k-points) and 17 s (bands at 99 k-points) on 16 vCPUs.", "r²SCAN single point with band energies, 6 runs (16 atoms, 36 k-points): from 17 s (bands at 7 k-points) to 36 s (bands at 25 k-points) on 4 vCPUs (Intel Xeon), summing to 2.7 min.", "Together these used 42 vCPU-minutes."]}}